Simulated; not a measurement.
{"formula": "Y2GaSi3", "space_group": "Imm2", "property": "orbital make-up of the electronic states", "method": {"name": "r²SCAN, with Löwdin's projections of the states", "program": "our DFT code", "known_error": "In our tests on 61 crystals, our DFT code and VASP agreed within 0.05 eV on a centre and 1 point on a share nine times in ten, but another choice of orbitals often changes a share by 10 to 60% of itself, and typically moves a centre by 0.1 eV, or by 0.3 for an early metal's d and 0.7 for a metal's p."}, "notes": ["Our DFT code projects the states on free atoms' orbitals, made orthogonal by Löwdin's method, and our own script averages over energy, so counts and shares are approximate.", "A shell's centre is the mean energy of the middle 80% of its filled states, over all its element's atoms, and its marks are the means around their 10% and 90% points. Its count includes its share of the bonds, so a formally empty shell has one too.", "Energies are from the Fermi level, and states are counted down to −17 eV. A shell may have gaps between its marks, so its centre is a mean and needn't be a level. Weight in a distant band can pull a mark far out, and the centre too.", "Densities of states are of both spins, and are converged to about 5%, except beside narrow peaks and in dips. Those at the Fermi level are averaged over about 0.1 eV, so beside a steep edge they take in its tail.", "The rest of the states lies in shells that aren't named, such as most elements' outer s, or in no orbital, as between the atoms. Most metals' empty p shells aren't projected on, so their neighbours' counts and shares take in part of that weight.", "The d shell of Y is wide enough to take in part of the neighbours' states, so its weight in the filled states and at the Fermi level can be too high."], "values": {"filled_shells": {"Y 4d": {"electrons_per_atom": 2.2, "centre_eV": -2.99, "lower_mark_eV": -8.6, "upper_mark_eV": -0.6}, "Ga 4s": {"electrons_per_atom": 1.0, "centre_eV": -8.62, "lower_mark_eV": -11.4, "upper_mark_eV": -4.2}, "Ga 4p": {"electrons_per_atom": 2.4, "centre_eV": -4.29, "lower_mark_eV": -9.6, "upper_mark_eV": -1.5}, "Si 3p": {"electrons_per_atom": 2.9, "centre_eV": -4.47, "lower_mark_eV": -8.8, "upper_mark_eV": -1.8}}, "states_at_the_fermi_level_per_eV_per_atom": 0.34, "mean_states_per_eV_per_atom_in_ranges_from_the_fermi_level": {"−1.5 to 0 eV": 0.26, "−0.3 to 0 eV": 0.32, "0 to 0.3 eV": 0.4, "0 to 1.5 eV": 0.53}, "shares_at_the_fermi_level_percent": {"Y 4d": 43, "Si 3p": 25, "Ga 4p": 8, "Ga 4s": 4, "the rest": 21}, "states_at_the_fermi_level_per_eV_per_atom_of_its_element": {"Y 4d": 0.44, "Ga 4s": 0.081, "Ga 4p": 0.17, "Si 3p": 0.17}}, "structure": {"cell": {"a": 4.067, "b": 4.176, "c": 13.783}, "sites": [["Y", "2a", 0, 0, 0], ["Y", "2b", 0, 0.5, 0.2406], ["Ga", "2a", 0, 0, 0.4122], ["Si", "2a", 0, 0, 0.5822], ["Si", "2b", 0, 0.5, 0.6587], ["Si", "2b", 0, 0.5, 0.8254]], "relaxed_in": "r²SCAN", "starting_structure": "a calculated one from the Alexandria database"}, "ground_state": {"method": "r²SCAN", "program": "our DFT code", "energy_above_hull_meV_per_atom": 42, "magnetic_order": "none"}, "notes_on_the_results": {"notes": ["Within 1.5 eV of the Fermi level the density of states, per eV and atom and averaged over about 0.1 eV, is highest (0.66) at +1.20 eV. Within 1.5 eV of the Fermi level it is lowest (0.19) at −0.45 eV."]}, "run_times": {"this_property": ["Our DFT code, r²SCAN single point with density of states (6 atoms, 9×9×9 k-mesh, 17×17×17 k-mesh for the density of states): 29 s on 16 vCPUs (AMD EPYC)."]}}